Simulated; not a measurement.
{"formula": "ScIr", "space_group": "Pm-3m", "property": "optical response and colour of a metal", "method": {"name": "r²SCAN", "program": "dft", "known_error": "In our tests on 21 metals, its reflectance near 633 nm missed the measured one by 4 percentage points in the median, but by 19 to 28 in copper, TiN and AuAl₂, and in an earlier test by 38 in VN."}, "notes": ["The spectrum is that of independent particles, without local fields or spin–orbit coupling. The free electrons' damping isn't calculated, but taken as 0.1 eV. The transitions between bands are smeared by 0.1 eV, and their lifetimes, which would smooth peaks and dips, are left out.", "A reflectance is a flat surface's at normal incidence, and the colour is that of its mirror reflection in daylight. They and ε are means over polarisations. The film is free-standing and has that mean ε, and the sunlight is AM1.5G. The sphere is far smaller than the wavelength, and a value for a range is a mean over photon energy. The dip is the lowest clear local minimum from 390 to 750 nm, and its place is only rough.", "The lowest plasmon is taken as the first energy at which ε₁ rises through zero with an ε₂ under 2, or under 5 if that zero is sharp. The strongest peak of energy loss can lie far higher. Over 8 eV ε₁ often grazes zero, so the plasmon can be many eV wide, and another zero could have counted. Its energy hasn't been tested against measurement."], "values": {"unscreened_plasma_energy_of_free_electrons_eV": 3.61, "lowest_plasmon_eV": 11.67, "interband_onset_eV": null, "reflectance_percent": {"450 nm": 30, "550 nm": 55, "633 nm": 66, "650 nm": 68}, "permittivity_at_633_nm": {"ε1": -10, "ε2": 12}, "dip_in_reflectance": {"wavelength_nm": 400, "reflectance_percent": 27}, "interband_ε2": {"0.5 eV": 99, "0.75 eV": 78, "1 eV": 75, "1.25 eV": 41, "1.5 eV": 25, "2 eV": 12, "3 eV": 6.2, "5 eV": 21}, "plasmonic_quality_−ε1/ε2_at_633_nm": 0.81, "colour_CIELAB": {"L*": 79, "a*": 1, "b*": 28, "C*": 28}, "sunlight_absorbed_by_an_opaque_piece_percent": 37, "daylight_through_a_10_nm_film_percent": 41, "absorption_of_a_small_sphere_in_water_um2_per_um3": {"400 to 700 nm": 24, "700 to 1350 nm": 3.5}, "mean_interband_ε2_from_800_to_2500_nm": 63}, "structure": {"cell": {"a": 3.212}, "sites": [["Sc", "1a", 0, 0, 0], ["Ir", "1b", 0.5, 0.5, 0.5]], "relaxed_in": "r²SCAN", "starting_structure": "a measured one from the Crystallography Open Database"}, "ground_state": {"method": "r²SCAN", "program": "dft", "energy_above_hull_meV_per_atom": 0, "magnetic_order": "none"}, "notes_on_the_results": {"notes": ["The DFT code found the electrons' ground state again for the spectrum, with its own PAW datasets, at the structure that an earlier build had relaxed. The spectrum's ε₁ includes, at each photon energy, the part from the empty bands above those that are summed, and from the atoms' cores where their datasets allow that.", "The mean ε₁ first rises through zero at 0.47 eV, but with an ε₂ of 111 that is too damped to count as a plasmon. The lowest zero that is sharp, or has little loss, is the plasmon at 11.67 eV.", "Up to 8 eV, the mean ε₂ of the transitions between bands has a local peak of 21 at 4.9 eV. It is already over 1 at 0.3 eV, the lowest energy that is looked at, so no onset is given. A clear window, in which it stays under 1 just above the plasmon, is looked for only where the plasmon lies under 5 eV.", "Between 0.5 and 5 eV, a small sphere of it in water absorbs with its most prominent peak at 2.49 eV, where its cross-section for each volume is 37 μm² per μm³ and ε is −1.6 + 6.7i. The sphere's plasmon needs ε₁ near −3.5 and a small ε₂.", "ε₁ only grazes zero at the plasmon of 11.67 eV, so a small change in ε₁ would remove that crossing. At energies just above the plasmon it stays under 0.01, and it turns negative again at 11.74 eV. Its widest positive stretch after that is from 12.82 eV to 18.99 eV."]}, "run_times": {"this_property": ["r²SCAN single point with independent-particle optics (2 atoms, 2,048 k-points, 23 empty bands, k·p interpolation between the k-points): 30 s on 16 vCPUs (Intel Xeon)."]}}